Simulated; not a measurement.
{"formula": "Zn2(TeO3)Br2", "space_group": "Pccn", "property": "relaxed structure and formation energy", "method": {"name": "r²SCAN+rVV10", "program": "dft", "known_error": "On layered crystals in our tests, it missed measured formation enthalpies by 0.08 eV per atom and volumes by 1.9% on average. Its competing phases and elements may have used any of our builds. Put on one zero, their energies agreed within 0.13 meV per atom in nine of ten, but about one magnetic run in fifty ended in another state."}, "notes": ["A learned potential took the relaxation's first steps, and DFT finished it. No distortion of lower symmetry was looked for, except any that an order of spins or orbitals brings, so the crystal may be unstable against one.", "The values with spin–orbit coupling rest on a further run, with no atom moved. All the others leave it out.", "The hull is built from a list of measured and predicted phases of these elements, in the same method. Most of those were relaxed by a learned potential and then loosely by DFT, which in a few left the potential's cell as it was.", "A label such as Zn1 counts that element's sites, in the structure's order.", "Our list of phases has no other structure of this formula, so none was compared.", "The gap in r²SCAN+rVV10 is typically 20 to 30% too narrow, by our tests.", "With spin–orbit coupling a gap in r²SCAN+rVV10 is usually too narrow, so it needn't be nearer the real one than the gap without."], "caution": "Some of these results are doubtful; see the notes after them.", "structure": {"cell": {"a": 10.487, "b": 15.97, "c": 7.647}, "sites": [["Zn", "8e", 0.0089, 0.1078, 0.1591], ["Zn", "8e", 0.2361, 0.0237, 0.3998], ["Te", "8e", 0.0286, 0.0945, 0.7104], ["Br", "8e", 0.0877, 0.2122, 0.3471], ["Br", "8e", 0.2078, 0.6287, 0.4423], ["O", "8e", 0.0575, 0.0108, 0.3065], ["O", "8e", 0.0893, 0.0778, 0.94], ["O", "8e", 0.1895, 0.0535, 0.6447]], "relaxed_in": "r²SCAN+rVV10", "before_relaxation": {"source": "a measured one from the Crystallography Open Database", "space_group": "Pccn", "cell": {"a": 10.545, "b": 16.093, "c": 7.724}, "sites": [["Zn", "8e", 0.0095, 0.1077, 0.1567], ["Zn", "8e", 0.2347, 0.0241, 0.3997], ["Te", "8e", 0.0298, 0.093, 0.7119], ["Br", "8e", 0.0884, 0.2099, 0.3441], ["Br", "8e", 0.2075, 0.6274, 0.4389], ["O", "8e", 0.0568, 0.0097, 0.3031], ["O", "8e", 0.0906, 0.0786, 0.9378], ["O", "8e", 0.1882, 0.0524, 0.644]]}}, "values": {"formation_energy_eV_per_atom": -1.257, "energy_above_hull_meV_per_atom": 0, "cohesive_energy_eV_per_atom": 3.43, "band_gap_eV": 3.78, "gap_is_direct": true, "least_direct_gap_eV": 3.78, "density_g_per_cm3": 4.84, "volume_Å3_per_atom": 20.01, "magnetic_order": "none", "formation_energy_with_spin_orbit_eV_per_atom": -1.249, "band_gap_with_spin_orbit_eV": 3.66, "least_direct_gap_with_spin_orbit_eV": 3.66, "dimensions_of_bonding": 2, "is_polar": false, "nearest_neighbours_Å": {"Te–O": 1.88, "Zn–O": 1.94, "Zn–Br": 2.35}, "neighbours": {"Zn1": "2 O at 1.94 and 1.98 Å (101° apart) and 2 Br at 2.35 and 2.42 Å [ZnO₂Br₂ tetrahedron, angles 97 to 123°]", "Zn2": "4 O at 1.99 to 2.15 Å and 1 Br at 2.52 Å [ZnO₄Br square pyramid]", "Te": "3 O (1 at 1.88, 1 at 1.89 and 1 at 1.91 Å) [TeO₃ trigonal pyramid]", "Br1": "1 Zn at 2.35 Å", "Br2": "2 Zn at 2.42 and 2.52 Å (93° apart)", "O1, O2 and O3": "1 Te at 1.88 to 1.91 Å and 2 Zn at 1.94 to 2.15 Å"}, "shortest_distances_of_other_pairs_Å": {"Zn–Zn": 3.3}, "lowest_mixture_of_other_formulas": [{"formula": "Zn2Te3O8", "space_group": "C2/c", "share_of_atoms": 0.542, "formation_energy_eV_per_atom": -1.327, "structure_is_from": "the Materials Project"}, {"formula": "ZnBr2", "space_group": "I4_1/acd", "share_of_atoms": 0.375, "formation_energy_eV_per_atom": -1.011, "structure_is_from": "the Materials Project"}, {"formula": "ZnO", "space_group": "P6_3mc", "share_of_atoms": 0.083, "formation_energy_eV_per_atom": -1.665, "structure_is_from": "the Materials Project"}], "energy_above_that_mixture_meV_per_atom": -21}, "measured": ["Measured at an unlisted temperature: a = 10.545 Å, b = 16.093 Å and c = 7.724 Å (Zhang and Johnsson, Acta Crystallographica E, 2008; COD 2218219). The relaxed volume is 2.3% smaller. In the measured cell, the relaxed fractional coordinates put every atom within 0.05 Å of its measured place.", "Measured: density 4.725 g/cm³ (orthorhombic, single crystal, calculated from X-ray cell).", "Measured: volume 20.48 Å³/atom (293 K, diffraction)."], "notes_on_the_results": {"notes": ["Through its 2 Br and 2 O, Zn1 shares corners with 3 Zn (Zn–O/Br–Zn 93 to 129°) and 2 Te. Through its 1 Br and 4 O, Zn2 shares an edge with 1 Te, and corners with 5 Zn (Zn–O/Br–Zn 93 to 135°) and 2 Te. Through its 3 O, Te shares an edge with 1 Zn, and corners with 4 Zn.", "The strongest bonds, judged by their lengths, form layers, and the shortest contact between those is Te–Br at 3.32 Å.", "The formation energy is relative to hcp Zn, trigonal Te, solid Br₂ and O₂ molecules.", "The relaxed crystal is itself among the listed phases, one from the Materials Project, and the Materials Project or the COD lists a sample in its space group.", "No moments survive from a start with parallel spins.", "The band gap is direct, at Γ. The conduction bands are as low at the zone-boundary point k = (0.5, 0.5, 0), to within 0.01 eV. Here k is in the reciprocal axes of the conventional cell.", "Its band edges weren't searched for again with spin–orbit coupling, so its gap with that may be too wide."]}, "run_times": {"relaxation_and_ground_state": ["The learned potential PET-MAD, first guess at the structure, which DFT may not use (64 atoms): 14 s on 4 vCPUs (AMD EPYC).", "r²SCAN+rVV10 single point, 2 runs (64 atoms): 12 s (6 k-points) and 30 s (8 k-points, spin-polarised) on 16 vCPUs (AMD EPYC).", "r²SCAN+rVV10 relaxation, 2 runs (64 atoms): 30 s (36 k-points, 2 steps) and 47 s (8 k-points, 9 steps) on 16 vCPUs (AMD EPYC).", "r²SCAN+rVV10 single point with band energies, 2 runs (64 atoms, 8 k-points): 39 s (bands at 19 k-points) and 54 s (bands at 28 k-points) on 16 vCPUs (AMD EPYC).", "r²SCAN+rVV10+SOC single point with band energies (64 atoms, 6 k-points, bands at 11 k-points): 81 s on 16 vCPUs (AMD EPYC).", "Together these used 79 vCPU-minutes."]}}